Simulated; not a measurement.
{"formula": "Ce2Mn2C3", "space_group": "C2/m", "property": "orbital make-up of the electronic states", "method": {"name": "r²SCAN, with Löwdin's projections of the states", "program": "our DFT code", "known_error": "In our tests on 61 crystals, our DFT code and VASP agreed within 0.05 eV on a centre and 1 point on a share nine times in ten, but another choice of orbitals often changes a share by 10 to 60% of itself, and typically moves a centre by 0.1 eV, or by 0.3 for an early metal's d and 0.7 for a metal's p."}, "notes": ["Our DFT code projects the states on free atoms' orbitals, made orthogonal by Löwdin's method, and our own script averages over energy, so counts and shares are approximate.", "A shell's centre is the mean energy of the middle 80% of its filled states, over all its element's atoms, and its marks are the means around their 10% and 90% points. Its count includes its share of the bonds, so a formally empty shell has one too.", "Energies are from the Fermi level, and states are counted down to −12 eV, or −17 for Ce 5d and C 2p. A shell may have gaps between its marks, so its centre is a mean and needn't be a level. Weight in a distant band can pull a mark far out, and the centre too.", "Densities of states are of both spins, and are converged to about 5%, except beside narrow peaks and in dips. Those at the Fermi level are averaged over about 0.1 eV, so beside a steep edge they take in its tail.", "The rest of the states lies in shells that aren't named, such as most elements' outer s, or in no orbital, as between the atoms. Most metals' empty p shells aren't projected on, so their neighbours' counts and shares take in part of that weight.", "The d shell of Ce is wide enough to take in part of the neighbours' states, so its weight in the filled states and at the Fermi level can be too high.", "These states are calculated without spin–orbit coupling, which would split Ce 4f.", "The remaining notes are on the crystal's structure and ground state.", "r²SCAN leaves the 4f electron of trivalent Ce at the Fermi level, which can make an insulator a metal. A partly filled 4f shell has several states in r²SCAN, and a calculation can end in one that is up to 0.1 eV per atom above the lowest.", "r²SCAN can give a metal moments that are too large, or that the real one lacks, and can choose the wrong order."], "values": {"filled_shells": {"Ce 5d": {"electrons_per_atom": 2.3, "centre_eV": null, "lower_mark_eV": null, "upper_mark_eV": -0.5}, "Ce 4f": {"electrons_per_atom": 1.0, "centre_eV": -0.85, "lower_mark_eV": -3.3, "upper_mark_eV": -0.1}, "Mn 3d": {"electrons_per_atom": 5.7, "centre_eV": -2.75, "lower_mark_eV": -5.6, "upper_mark_eV": -0.7}, "C 2p": {"electrons_per_atom": 3.1, "centre_eV": -3.53, "lower_mark_eV": -5.0, "upper_mark_eV": -1.6}}, "states_at_the_fermi_level_per_eV_per_atom": 0.5, "mean_states_per_eV_per_atom_in_ranges_from_the_fermi_level": {"−1.5 to 0 eV": 0.75, "−0.3 to 0 eV": 0.54, "0 to 0.3 eV": 0.61, "0 to 1.5 eV": 2.8}, "shares_at_the_fermi_level_percent": {"Ce 4f": 57, "Mn 3d": 21, "Ce 5d": 13, "C 2p": 5, "the rest": 3}, "states_at_the_fermi_level_per_eV_per_atom_of_its_element": {"Ce 5d": 0.23, "Ce 4f": 1.0, "Mn 3d": 0.37, "C 2p": 0.061}}, "structure": {"cell": {"a": 10.324, "b": 3.397, "c": 5.687, "beta": 103.9}, "sites": [["Ce", "4i", 0.3986, 0, 0.6805], ["Mn", "4i", 0.1611, 0, 0.8967], ["C", "2a", 0, 0, 0], ["C", "4i", 0.2863, 0, 0.2258]], "relaxed_in": "r²SCAN", "starting_structure": "a calculated one from the Alexandria database"}, "ground_state": {"method": "r²SCAN", "program": "our DFT code", "energy_above_hull_meV_per_atom": 19, "magnetic_order": "antiferromagnetic"}, "notes_on_the_results": {"notes": ["Part of Ce 5d lies far down, among the s bands, which pull its lower mark down to −9.4 eV, and can pull its centre too, which comes out at −3.15 eV, so neither is given as a value.", "Within 1.5 eV of the Fermi level the density of states, per eV and atom and averaged over about 0.1 eV, is highest (4.89) at +0.75 eV. It stays above half of that from +0.33 to +1.23 eV. Within 1.5 eV of the Fermi level it is lowest (0.49) at +0.05 eV."]}, "run_times": {"this_property": ["Our DFT code, r²SCAN single point with density of states (14 atoms, 11×11×11 k-mesh, 20×20×20 k-mesh for the density of states, spin-polarised): 7.4 min on 16 vCPUs (Intel Xeon)."]}}